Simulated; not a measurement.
{"formula": "BaGaAl3", "space_group": "I4mm", "property": "plasma frequency and Fermi velocity", "method": {"name": "r²SCAN", "program": "The DFT code and BoltzTraP2 26.3.1", "known_error": "In our tests on 28 metals, its plasma frequencies missed the measured ones by 13% in the median and were mostly too high, most of all in the magnets Fe and FeSn, at 1.7 and 2.6 times the measured."}, "notes": ["BoltzTraP2 interpolated the bands from 8395 irreducible k-points. The sums over the Fermi surface are at 300 K, without spin–orbit coupling. The plasma frequency is Drude's, unscreened. All electrons are taken to have one mean free path λ, which isn't calculated. Correlations that make electrons heavier are left out."], "structure": {"cell": {"a": 4.532, "c": 11.189}, "sites": [["Ba", "2a", 0, 0, 0], ["Ga", "2a", 0, 0, 0.3826], ["Al", "2a", 0, 0, 0.6202], ["Al", "4b", 0, 0.5, 0.2528]], "relaxed_in": "r²SCAN", "starting_structure": "a calculated one from the Alexandria database"}, "values": {"plasma_frequency_eV": 3.62, "rms_fermi_velocity_1e5_m_per_s": 6.81, "resistivity_times_mean_free_path_1e-16_ohm_m2": 27.2, "lowest_plasma_frequency_eV": 2.26, "highest_plasma_frequency_eV": 4.14, "resistivity_times_mean_free_path_along_best_axis_1e-16_ohm_m2": 21.5, "resistivity_times_mean_free_path_along_worst_axis_1e-16_ohm_m2": 58.0}, "ground_state": {"method": "r²SCAN", "program": "dft", "energy_above_hull_meV_per_atom": 0, "magnetic_order": "none"}, "notes_on_the_results": {"notes": ["The plasma frequency is 4.14 eV in the ab plane and 2.26 along c, with a root mean square of 3.62. On their own k-mesh, these sums have 0.25 states per eV and atom at the Fermi level.", "The resistivity times λ is 21.5 × 10⁻¹⁶ Ω m² in the ab plane and 58.0 along c, with a harmonic mean of 27.2."]}, "run_times": {"this_property": ["r²SCAN single point with band energies, 7 runs (5 atoms, 400 k-points): from 9 s (bands at 66 k-points) to 44 s (bands at 320 k-points) on 4 vCPUs (AMD EPYC), summing to 3.0 min.", "r²SCAN single point with band energies, 5 runs (5 atoms, 400 k-points): from 10 s (bands at 399 k-points) to 39 s (bands at 4,197 k-points) on 16 vCPUs (AMD EPYC), summing to 2.1 min.", "BoltzTraP2, band interpolation and Boltzmann transport, 5 runs (5 atoms, 3 bands): from 8 s (66 irreducible k-points) to 63 s (2,767 irreducible k-points) on 4 vCPUs (AMD EPYC), summing to 1.7 min.", "BoltzTraP2, band interpolation and Boltzmann transport (5 atoms, 3 bands, 8,395 irreducible k-points): 5.9 min on 32 vCPUs (AMD EPYC).", "Together these used 4.0 vCPU-hours."]}}